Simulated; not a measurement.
{"series": "4 layers of WS₂", "what_changes": "the stacking", "about": "These values are gathered from the members' own records, and the series may have further members that aren't given here. A pair of members is compared in the methods that have both. The methods disagree on it if two put it in opposite orders, each by more than any stated margin, and it's otherwise too close to tell if one is within that margin. Signs are counted likewise. A percentage is null where the mean size is within the margin. Agreement between methods doesn't show that they're right.", "quantities": [{"quantity": "the potential's step, in mV", "methods_and_checks": ["Plane-wave PAW DFT in VASP, for free-standing layers with static nuclei, each in its method's own structure. Any values in HSE06 or the RPA are instead single points on the r²SCAN+rVV10 structures. Each layer's type of structure is assumed, and it may never have been made in that form. A stacking's letters are its planes' sites from the bottom, with capitals for the anions and a space between layers. A step is the electrostatic potential in the vacuum above less that below. r²SCAN+rVV10's steps are 10% off measured ones in bilayers and 20% in thicker stacks, for BN and dichalcogenides. It puts MoS₂'s above those of WS₂, MoSe₂ and WSe₂, where the one study of all four puts it lowest. Binding energies and gaps weren't checked against measurements. "], "members": [{"member": "AbA BaB AbA BaB", "r²SCAN+rVV10": 0.0, "LDA": 0.0, "HSE06-D3(BJ)": 0.0}, {"member": "AbA BaB AcA CaC", "r²SCAN+rVV10": -54.8, "LDA": -78.6, "HSE06-D3(BJ)": -49.3}, {"member": "AbA BcB AbA BaB", "r²SCAN+rVV10": 0.9, "LDA": -0.8, "HSE06-D3(BJ)": 1.1}, {"member": "AbA BcB AbA BcB", "r²SCAN+rVV10": -53.1, "LDA": -80.5, "HSE06-D3(BJ)": -47.3}, {"member": "AbA BcB CaC AbA", "r²SCAN+rVV10": -162.1, "LDA": -238.3, "HSE06-D3(BJ)": -145.4}, {"member": "AbA BcB CaC AcA", "r²SCAN+rVV10": -108.9, "LDA": -158.8, "HSE06-D3(BJ)": -97.9}, {"member": "AbA BcB CaC BcB", "r²SCAN+rVV10": -54.7, "LDA": -78.9, "HSE06-D3(BJ)": -49.3}, {"member": "AbA BcB CbC AcA", "r²SCAN+rVV10": 0.0, "LDA": 0.0, "HSE06-D3(BJ)": 0.0}, {"member": "AbA BcB CbC BaB", "r²SCAN+rVV10": -108.1, "LDA": -159.3, "HSE06-D3(BJ)": -96.9}, {"member": "AbA BcB CbC BcB", "r²SCAN+rVV10": -54.3, "LDA": -79.3, "HSE06-D3(BJ)": -48.6}, {"member": "AbA CaC AbA BaB", "r²SCAN+rVV10": -0.9, "LDA": 0.7, "HSE06-D3(BJ)": -1.0}, {"member": "AbA CaC AbA BcB", "r²SCAN+rVV10": -54.8, "LDA": -78.9, "HSE06-D3(BJ)": -49.3}, {"member": "AbA CaC AcA CaC", "r²SCAN+rVV10": 54.3, "LDA": 79.2, "HSE06-D3(BJ)": 48.7}, {"member": "AbA CaC AcA CbC", "r²SCAN+rVV10": 0.0, "LDA": 0.0, "HSE06-D3(BJ)": 0.0}, {"member": "AbA CaC BcB CbC", "r²SCAN+rVV10": 108.9, "LDA": 158.8, "HSE06-D3(BJ)": 97.8}], "agreement": {"margin": 2.0, "all methods": {"on_each_member's_sign": {"agree": 10, "disagree": 0, "too_close_to_tell": 5}, "on_each_pair's_order": {"agree": 84, "disagree": 0, "too_close_to_tell": 21}}, "LDA against r²SCAN+rVV10": {"on_each_member's_sign": {"agree": 10, "disagree": 0, "too_close_to_tell": 5}, "on_each_pair's_order": {"agree": 84, "disagree": 0, "too_close_to_tell": 21}, "mean_difference": -15.1, "mean_absolute_difference_as_percent_of_the_mean_size": 46.6, "mean_absolute_difference_in_changes_between_members_as_percent_of_their_mean_size": 46.7}, "HSE06-D3(BJ) against r²SCAN+rVV10": {"on_each_member's_sign": {"agree": 10, "disagree": 0, "too_close_to_tell": 5}, "on_each_pair's_order": {"agree": 84, "disagree": 0, "too_close_to_tell": 21}, "mean_difference": 3.35, "mean_absolute_difference_as_percent_of_the_mean_size": 10.3, "mean_absolute_difference_in_changes_between_members_as_percent_of_their_mean_size": 10.3}}}, {"quantity": "the binding energy per interface, in meV/Å²"}, {"quantity": "the gap, in eV", "methods_and_checks": ["Plane-wave PAW DFT in VASP, for free-standing layers with static nuclei, each in its method's own structure. Any values in HSE06 or the RPA are instead single points on the r²SCAN+rVV10 structures. Each layer's type of structure is assumed, and it may never have been made in that form. A stacking's letters are its planes' sites from the bottom, with capitals for the anions and a space between layers. A step is the electrostatic potential in the vacuum above less that below. r²SCAN+rVV10's steps are 10% off measured ones in bilayers and 20% in thicker stacks, for BN and dichalcogenides. It puts MoS₂'s above those of WS₂, MoSe₂ and WSe₂, where the one study of all four puts it lowest. Binding energies and gaps weren't checked against measurements. "], "members": [{"member": "AbA BaB AbA BaB", "r²SCAN+rVV10": 1.28, "LDA": 0.987, "HSE06": 1.737}, {"member": "AbA BaB AcA CaC", "r²SCAN+rVV10": 1.284, "LDA": 0.982, "HSE06": 1.727}, {"member": "AbA BcB AbA BaB", "r²SCAN+rVV10": 1.29, "LDA": 0.987, "HSE06": 1.728}, {"member": "AbA BcB AbA BcB", "r²SCAN+rVV10": 1.307, "LDA": 1.012, "HSE06": 1.721}, {"member": "AbA BcB CaC AbA", "r²SCAN+rVV10": 1.268, "LDA": 0.978, "HSE06": 1.672}, {"member": "AbA BcB CaC AcA", "r²SCAN+rVV10": 1.281, "LDA": 0.988, "HSE06": 1.683}, {"member": "AbA BcB CaC BcB", "r²SCAN+rVV10": 1.282, "LDA": 0.996, "HSE06": 1.683}, {"member": "AbA BcB CbC AcA", "r²SCAN+rVV10": 1.298, "LDA": 0.998, "HSE06": 1.719}, {"member": "AbA BcB CbC BaB", "r²SCAN+rVV10": 1.293, "LDA": 0.993, "HSE06": 1.708}, {"member": "AbA BcB CbC BcB", "r²SCAN+rVV10": 1.288, "LDA": 0.991, "HSE06": 1.718}, {"member": "AbA CaC AbA BaB", "r²SCAN+rVV10": 1.3, "LDA": 1.004, "HSE06": 1.72}, {"member": "AbA CaC AbA BcB", "r²SCAN+rVV10": 1.302, "LDA": 1.003, "HSE06": 1.71}, {"member": "AbA CaC AcA CaC", "r²SCAN+rVV10": 1.284, "LDA": 0.986, "HSE06": 1.741}, {"member": "AbA CaC AcA CbC", "r²SCAN+rVV10": 1.293, "LDA": 0.996, "HSE06": 1.744}, {"member": "AbA CaC BcB CbC", "r²SCAN+rVV10": 1.28, "LDA": 0.969, "HSE06": 1.715}], "agreement": {"margin": 0.01, "all methods": {"on_each_member's_sign": {"agree": 15, "disagree": 0}, "on_each_pair's_order": {"agree": 6, "disagree": 26, "too_close_to_tell": 73}}, "LDA against r²SCAN+rVV10": {"on_each_member's_sign": {"agree": 15, "disagree": 0}, "on_each_pair's_order": {"agree": 37, "disagree": 0, "too_close_to_tell": 68}, "mean_difference": -0.297, "mean_absolute_difference_as_percent_of_the_mean_size": 23.1, "mean_absolute_difference_in_changes_between_members_as_percent_of_their_mean_size": 55.2}, "HSE06 against r²SCAN+rVV10": {"on_each_member's_sign": {"agree": 15, "disagree": 0}, "on_each_pair's_order": {"agree": 28, "disagree": 12, "too_close_to_tell": 65}, "mean_difference": 0.426, "mean_absolute_difference_as_percent_of_the_mean_size": 33.1, "mean_absolute_difference_in_changes_between_members_as_percent_of_their_mean_size": 193.5}}}]}